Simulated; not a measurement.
{"formula": "SrCd2Br6·8H2O", "space_group": "P2_12_12", "property": "effective masses", "method": {"name": "r²SCAN+rVV10 without spin–orbit coupling or phonons, as the bare bands' conductivity masses, averaged over each edge's carriers at 300 K", "program": "The DFT code and BoltzTraP2 26.3.1", "known_error": "We have no test on bands as narrow as its holes', whose masses depend strongly on the functional, and whose real carriers often hop as small polarons, while in our tests the electrons' masses of 12 semiconductors were 8% off HSE06's."}, "notes": ["A carrier's mass is the harmonic mean over directions.", "The distance to the next band is the least at one k-point, among the states within 0.1 eV of the edge.", "Coordinates of k are in the reciprocal axes of the conventional cell.", "The remaining notes are on the crystal's structure and ground state.", "The gap in r²SCAN+rVV10 is typically 20 to 30% too narrow, by our tests."], "structure": {"cell": {"a": 4.09, "b": 24.38, "c": 8.687}, "sites": [["Sr", "2a", 0, 0, 0.1904], ["Cd", "4c", -0.0163, 0.6967, 0.3562], ["O", "2a", 0, 0, 0.484], ["O", "2b", 0, 0.5, 0.01], ["O", "4c", -0.0039, 0.4387, 0.7048], ["O", "4c", 0.0129, 0.0887, 1.0159], ["O", "4c", 0.0016, 0.649, 0.8825], ["H", "4c", 0.0983, 0.973, 0.5524], ["H", "4c", -0.0328, 0.4357, 0.5939], ["H", "4c", 0.0213, 0.9102, 0.9052], ["H", "4c", -0.0011, 0.4007, 0.7445], ["H", "4c", 0.2037, 0.3609, 0.933], ["H", "4c", -0.0194, 0.4689, 0.08], ["H", "4c", 0.0053, 0.6887, 0.8699], ["H", "4c", 0.1932, 0.115, 1.037], ["Br", "4c", -0.032, 0.5854, 0.3089], ["Br", "4c", -0.0192, 0.8124, 0.4215], ["Br", "4c", -0.0143, 0.7848, 0.847]], "relaxed_in": "r²SCAN+rVV10", "starting_structure": "a measured one from the Crystallography Open Database"}, "values": {"electron_mass_mₑ": 0.41, "electron_masses_by_direction_mₑ": {"along a": 0.33, "along b": 0.47, "along c": 0.48}, "electron_density_of_states_mass_mₑ": 0.41, "effective_density_of_conduction_states_at_300_K_per_cm3": 6.5e+18, "conduction_bottom_at": "Γ", "distance_to_the_next_conduction_band_eV": 0.11, "hole_mass_mₑ": 3.5, "hole_masses_by_direction_mₑ": {"along a": 1.6, "along c": 5.0, "along b": 19}, "hole_density_of_states_mass_mₑ": 5.6, "effective_density_of_valence_states_at_300_K_per_cm3": 3.3e+20, "valence_top_at": "zone-boundary point k = (0, 0, 0.5)", "distance_to_the_next_valence_band_eV": 0.0}, "ground_state": {"method": "r²SCAN+rVV10", "program": "dft", "energy_above_hull_meV_per_atom": 0, "magnetic_order": "none"}, "notes_on_the_results": {"notes": ["Two bands meet at the valence top, to within 5 meV."]}, "run_times": {"this_property": ["r²SCAN+rVV10 single point with band energies, 7 runs (66 atoms, 18 k-points): from 19 s (bands at 1 k-point) to 7.1 min (bands at 320 k-points) on 16 vCPUs (AMD EPYC), summing to 23 min.", "BoltzTraP2, band interpolation and Boltzmann transport (66 atoms, 16 bands, 544 irreducible k-points): 9 s on 4 vCPUs (AMD EPYC).", "Together these used 6.1 vCPU-hours."]}}